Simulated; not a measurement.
{"formula": "Co2P2O7", "space_group": "P-1", "property": "magnetic ground state among collinear orders", "method": {"name": "r²SCAN+U (U = 2.3 eV on Co)", "program": "dft", "known_error": "On oxides and halides with a U in our tests, it told rightly whether a magnet has a net moment or is an antiferromagnet in 158 of 184, missed measured ordered moments by 0.3 μB on average, and gave an order to 10 of 11 that really have none."}, "notes": ["The moments are spins alone, and a site's is that within a sphere whose radius is about 0.4 of its atom's shortest bond.", "The crystal's structure is within 0.1 Å of space group C2/m.", "In our tests on oxides, the gap in r²SCAN with a U missed measured ones by 0.5 eV on average, and was about as often too wide as too narrow.", "With a U, an order of the d orbitals can distort a crystal far more than it really does."], "caution": "Some of these results are doubtful; see the notes after them.", "values": {"magnetic_order": "antiferromagnetic", "kind_of_order_is_decided_in_this_method": true, "net_moment_μB_per_formula_unit": 0.0, "site_moments_μB": {"Co": [2.63, -2.63]}, "list_of_orders": [{"order": "the ground state's order (spins opposed in all of the Co–Co pairs at 3.16 Å, all at 3.39 Å, all at 3.44 Å and all at 4.50 Å)", "energy_meV_per_magnetic_atom": -2.7}, {"order": "spins opposed in none of the Co–Co pairs at 3.16 Å, all at 3.39 Å, none at 3.44 Å and none at 4.50 Å", "energy_meV_per_magnetic_atom": -2.2}, {"order": "spins opposed in none of the Co–Co pairs at 3.16 Å, all at 3.39 Å, all at 3.44 Å and none at 4.50 Å", "energy_meV_per_magnetic_atom": -2.2}, {"order": "spins opposed in none of the Co–Co pairs at 3.16 Å, all at 3.39 Å, none at 3.44 Å and all at 4.50 Å", "energy_meV_per_magnetic_atom": -2.0}, {"order": "parallel spins", "energy_meV_per_magnetic_atom": 0}]}, "structure": {"cell": {"a": 4.496, "b": 5.277, "c": 5.306, "alpha": 103.89, "beta": 97.85, "gamma": 98.03}, "sites": [["Co", "2i", 0.4954, 0.3082, 0.6872], ["P", "2i", 0.0926, 0.7794, 0.7837], ["O", "1a", 0, 0, 0], ["O", "2i", 0.2126, 0.379, 0.376], ["O", "2i", 0.2757, 0.6173, 0.9258], ["O", "2i", 0.2803, 0.9233, 0.624]], "relaxed_in": "r²SCAN+U (U = 2.3 eV on Co)", "starting_structure": "a calculated one from the Materials Project"}, "ground_state": {"method": "r²SCAN+U", "program": "dft", "energy_above_hull_meV_per_atom": 8}, "notes_on_the_results": {"notes": ["By their coarse meshes of k-points, the list's energies can be several meV off.", "The crystal's relaxation began in space group C2/m with 11 atoms in the primitive cell, and didn't keep that symmetry.", "The crystal lies 8 meV per atom above another structure of this formula, a measured one (COD 2006658) in space group P2_1/c.", "Spins are opposed in all of the Co–Co pairs at 3.16 Å and in all at 3.39 Å. The spins form alternating (1 −2 0) layers, 2.4 Å apart.", "This is the lowest state found from 17 collinear starts. The list's distances and energies, per Co, are from rougher runs with fewer k-points, on the structure relaxed from parallel spins. With the two compared states relaxed and with the full k-points, this state lies 2.8 meV per Co below parallel spins. The list leaves out further states, from −1.8 up.", "The electrons with a U may settle in several states, and this is the lowest that a search found in this cell. The orbitals with a U have less symmetry than the starting structure, and the atoms were free to follow."]}}